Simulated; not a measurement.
{"material": "amorphous B₀.₆Al₀.₄O₀.₉₁N₀.₃₉ on 4H-SiC", "family": "amorphous insulators on GaN and silicon carbide", "design": {"channel": "4H-SiC", "host": "B", "guest": "Al", "share": 0.4, "nitrogen": 0.3}, "what": "one cell of amorphous B₀.₆Al₀.₄O₀.₉₁N₀.₃₉", "formula": "Al24B36N24O54", "method": "Quenched from the melt with the learned potential PET-MAD, which also gave the vibrations, and relaxed with its cell in r²SCAN (our DFT code). The gap with vibrations is from one snapshot, so its difference from the gap at rest is noisy. A gap is at Γ. It passes over one filled level for every 20 anions, and up to as many empty ones that are spread over fewer than ten atoms. The optical permittivity is from r²SCAN in VASP.", "check_against_measurements": {"summary": "Barriers for holes were compared with 18 photoemission values from three groups, mostly of simple oxides on GaN. A change of insulator within one group's values was 0.63 eV off, against 1.03 eV for predicting no change, but among the metal oxides alone it was hardly better than predicting no change. Barriers for electrons failed the same check (1.6 eV off, no better than no change), and oxynitrides, the interface's own dipole and the other properties are unchecked.", "properties": {"barrier for holes": {"bar": "missed, with an error in a change of 0.63 eV, where 0.5 was allowed and predicting no change gives 1.03", "least_change_taken_as_resolved": "0.65 eV"}}, "failed": {"barrier for electrons": "an error in a change of 1.63 eV, against a bar of 0.50 and 1.60 for predicting no change"}}, "known_limit": "Against 12 measured cases on GaN and SiC, ten of this method's conduction edges were within about 0.8 eV, as often high as low. MgO's was about 3 eV too low, and that of an oxide of Al and Ti 1.5 eV too high. So a change in the barrier for electrons between insulators was no better than predicting none.", "caveats": ["By our own rule, a cell is partly crystallised if its cations' strongest Bragg peak is over half a perfect crystal's. Glassy ones have 0.15 to 0.4 of it, and some lie between.", "The hybrid's gaps of these glasses can miss those of real films by about 2 eV either way. Silica's is 9.9 eV against a measured 8.9 (Afanas'ev and Stesmans, 2000), and MgO's barriers on GaN are 2.3 eV for holes and 0.1 for electrons, against a measured 1.2 and 2.8 (Supardan and colleagues, 2019)."], "quench_ps": 13.8, "partly_crystallised": false, "density_g_cm3": 2.27, "optical_permittivity_zz": 2.764, "gap_ev": {"r2scan": 4.42, "hse06": 5.303, "dielectric_dependent_pbe0": 7.013, "dielectric_dependent_pbe0_with_vibrations": 6.555}, "cations": {"Al": {"anions_around": 4.5, "median_bond_angstrom": 1.84}, "B": {"anions_around": 2.806, "median_bond_angstrom": 1.393}}, "largest_force_left_ev_angstrom": 0.052, "structure_from_learned_potential": {"lattice_angstrom": [[11.895, 0.0, 0.0], [0.0, 11.895, 0.0], [0.0, 0.0, 11.895]], "sites_fractional": [["O", 0.5314, 0.1191, 0.6404], ["O", 0.638, 0.0676, 0.9758], ["B", 0.4182, 0.0291, 0.3967], ["O", 0.9667, 0.4085, 0.9827], ["O", 0.0414, 0.5315, 0.5153], ["O", 0.515, 0.9153, 0.9261], ["O", 0.1847, 0.7253, 0.4498], ["Al", 0.2663, 0.5834, 0.231], ["Al", 0.133, 0.5462, 0.6441], ["O", 0.7442, 0.2808, 0.4681], ["N", 0.8806, 0.0746, 0.8325], ["B", 0.6028, 0.0221, 0.6052], ["Al", 0.2578, 0.104, 0.8466], ["O", 0.7243, 0.256, 0.8814], ["B", 0.6358, 0.7086, 0.2895], ["N", 0.4835, 0.0562, 0.3125], ["B", 0.5002, 0.7967, 0.8948], ["B", 0.7037, 0.7912, 0.1262], ["O", 0.027, 0.8772, 0.1867], ["Al", 0.6491, 0.2079, 0.5694], ["N", 0.1916, 0.5211, 0.9249], ["B", 0.8505, 0.684, 0.3117], ["O", 0.008, 0.844, 0.7562], ["N", 0.2042, 0.2524, 0.8852], ["Al", 0.0032, 0.5713, 0.1879], ["O", 0.6153, 0.7451, 0.9006], ["O", 0.8012, 0.7354, 0.8418], ["N", 0.1649, 0.3102, 0.0966], ["N", 0.2488, 0.8821, 0.6322], ["B", 0.9821, 0.4326, 0.5003], ["B", 0.9561, 0.8833, 0.6548], ["N", 0.613, 0.7438, 0.1717], ["O", 0.6629, 0.3567, 0.0712], ["Al", 0.0059, 0.3136, 0.0932], ["O", 0.7386, 0.7102, 0.3339], ["O", 0.4236, 0.7412, 0.9767], ["Al", 0.1656, 0.8409, 0.7535], ["B", 0.1098, 0.952, 0.1861], ["Al", 0.2921, 0.6683, 0.9237], ["B", 0.9126, 0.3197, 0.6868], ["N", 0.4602, 0.7838, 0.7713], ["O", 0.3564, 0.6151, 0.7993], ["B", 0.9051, 0.8022, 0.4671], ["O", 0.1211, 0.5972, 0.2775], ["B", 0.4441, 0.0597, 0.2025], ["Al", 0.6306, 0.4625, 0.6948], ["O", 0.9046, 0.1167, 0.4215], ["B", 0.1627, 0.5726, 0.027], ["Al", 0.919, 0.9159, 0.0934], ["Al", 0.1103, 0.9128, 0.954], ["O", 0.1049, 0.445, 0.7502], ["B", 0.9101, 0.096, 0.7039], ["N", 0.9725, 0.3556, 0.4084], ["B", 0.708, 0.7986, 0.865], ["B", 0.4458, 0.2936, 0.4911], ["Al", 0.8321, 0.0122, 0.5075], ["O", 0.3677, 0.599, 0.3967], ["Al", 0.3814, 0.5257, 0.5357], ["N", 0.6574, 0.3281, 0.2801], ["O", 0.1925, 0.7842, 0.8945], ["O", 0.2518, 0.4987, 0.5848], ["B", 0.9358, 0.1111, 0.9445], ["O", 0.1824, 0.9467, 0.0872], ["O", 0.5531, 0.4566, 0.8305], ["O", 0.3913, 0.2414, 0.5776], ["O", 0.9203, 0.3926, 0.5923], ["N", 0.7139, 0.9233, 0.8606], ["B", 0.6662, 0.2975, 0.1695], ["B", 0.6113, 0.9713, 0.9219], ["Al", 0.0716, 0.6489, 0.4118], ["Al", 0.8904, 0.2496, 0.4931], ["O", 0.3418, 0.0082, 0.1744], ["O", 0.9496, 0.7998, 0.5767], ["B", 0.1931, 0.2759, 0.993], ["Al", 0.6179, 0.4609, 0.9773], ["O", 0.9208, 0.2158, 0.989], ["O", 0.9826, 0.8296, 0.9771], ["O", 0.1561, 0.6894, 0.6835], ["O", 0.25, 0.627, 0.0832], ["Al", 0.9594, 0.097, 0.2854], ["B", 0.4549, 0.4485, 0.7637], ["B", 0.2324, 0.3198, 0.2032], ["O", 0.7579, 0.4833, 0.9197], ["N", 0.9182, 0.9947, 0.6391], ["O", 0.5498, 0.6749, 0.3585], ["N", 0.5674, 0.9137, 0.6291], ["B", 0.2998, 0.9502, 0.5608], ["Al", 0.9508, 0.7516, 0.859], ["Al", 0.2492, 0.7379, 0.5746], ["B", 0.4434, 0.6479, 0.329], ["O", 0.4967, 0.1051, 0.1092], ["N", 0.2422, 0.224, 0.2723], ["O", 0.8759, 0.633, 0.2128], ["B", 0.6573, 0.2996, 0.3879], ["B", 0.2863, 0.0121, 0.076], ["O", 0.9707, 0.241, 0.2328], ["O", 0.9537, 0.6049, 0.8332], ["Al", 0.2297, 0.4006, 0.8257], ["O", 0.787, 0.8395, 0.0842], ["B", 0.1853, 0.1315, 0.2678], ["N", 0.3978, 0.3897, 0.4366], ["O", 0.8971, 0.3688, 0.7865], ["B", 0.5096, 0.8531, 0.6943], ["B", 0.4193, 0.1555, 0.6524], ["O", 0.9955, 0.0307, 0.9999], ["O", 0.3669, 0.3879, 0.7886], ["N", 0.1092, 0.0464, 0.2618], ["N", 0.9112, 0.2042, 0.6505], ["O", 0.3077, 0.064, 0.9809], ["B", 0.344, 0.3989, 0.3404], ["N", 0.9318, 0.7092, 0.3953], ["B", 0.6031, 0.1153, 0.0758], ["O", 0.5566, 0.2667, 0.464], ["O", 0.8445, 0.8906, 0.4317], ["B", 0.9772, 0.3446, 0.2919], ["Al", 0.4918, 0.6734, 0.095], ["N", 0.2869, 0.4243, 0.2436], ["N", 0.3525, 0.0049, 0.4824], ["N", 0.86, 0.0343, 0.1853], ["B", 0.6908, 0.2769, 0.7831], ["B", 0.4026, 0.6876, 0.7257], ["O", 0.7322, 0.5607, 0.6935], ["N", 0.7005, 0.0662, 0.5572], ["O", 0.3867, 0.6771, 0.6086], ["O", 0.4868, 0.4806, 0.6493], ["O", 0.5303, 0.5466, 0.0478], ["O", 0.3503, 0.1187, 0.7333], ["O", 0.9857, 0.4236, 0.2064], ["O", 0.402, 0.661, 0.2196], ["N", 0.6894, 0.1707, 0.1425], ["Al", 0.8045, 0.579, 0.8151], ["O", 0.0537, 0.592, 0.054], ["B", 0.7994, 0.9968, 0.8414], ["Al", 0.0399, 0.4947, 0.8826], ["Al", 0.8412, 0.347, 0.9223], ["N", 0.6602, 0.3112, 0.6832], ["B", 0.7756, 0.1033, 0.1667], ["O", 0.1621, 0.9853, 0.832]]}, "structure_after_r2scan": {"lattice_angstrom": [[12.069, -0.126, 0.03], [-0.126, 11.822, 0.117], [0.03, 0.117, 11.468]], "sites_fractional": [["O", 0.5245, 0.1237, 0.6302], ["O", 0.6768, 0.052, 0.9881], ["B", 0.4192, 0.0319, 0.3939], ["O", 0.9382, 0.417, 0.0075], ["O", 0.0335, 0.538, 0.5124], ["O", 0.5458, 0.9204, 0.9123], ["O", 0.1767, 0.7406, 0.4499], ["Al", 0.2631, 0.5883, 0.2202], ["Al", 0.1212, 0.5509, 0.6449], ["O", 0.7379, 0.2745, 0.4469], ["N", 0.8903, 0.0788, 0.8416], ["B", 0.5956, 0.0273, 0.5986], ["Al", 0.2531, 0.0979, 0.8362], ["O", 0.7225, 0.2452, 0.866], ["B", 0.639, 0.6788, 0.296], ["N", 0.4906, 0.0642, 0.3117], ["B", 0.5257, 0.8013, 0.8915], ["B", 0.7157, 0.7841, 0.1373], ["O", 0.0326, 0.9017, 0.2144], ["Al", 0.6394, 0.2152, 0.5604], ["N", 0.1551, 0.4776, 0.9375], ["B", 0.8482, 0.67, 0.3161], ["O", 0.0045, 0.8318, 0.774], ["N", 0.1985, 0.2397, 0.8815], ["Al", 0.0027, 0.5752, 0.1718], ["O", 0.6331, 0.7436, 0.9158], ["O", 0.8192, 0.7213, 0.8678], ["N", 0.1483, 0.2846, 0.1011], ["N", 0.2575, 0.8711, 0.6362], ["B", 0.9715, 0.4382, 0.5142], ["B", 0.9503, 0.8715, 0.6746], ["N", 0.6263, 0.7286, 0.1786], ["O", 0.6951, 0.3549, 0.0519], ["Al", 0.9937, 0.3129, 0.1036], ["O", 0.7367, 0.6691, 0.3492], ["O", 0.4428, 0.7551, 0.9811], ["Al", 0.1604, 0.8361, 0.7528], ["B", 0.1188, 0.9728, 0.2022], ["Al", 0.3058, 0.7079, 0.9371], ["B", 0.9179, 0.3189, 0.6962], ["N", 0.4877, 0.775, 0.7684], ["O", 0.3417, 0.6375, 0.8097], ["B", 0.8969, 0.7983, 0.4732], ["O", 0.1188, 0.6154, 0.2612], ["B", 0.4534, 0.0724, 0.1973], ["Al", 0.6263, 0.4756, 0.6815], ["O", 0.9055, 0.0991, 0.4386], ["B", 0.1501, 0.5706, 0.0047], ["Al", 0.9264, 0.9208, 0.1087], ["Al", 0.1062, 0.9249, 0.9578], ["O", 0.1084, 0.4307, 0.7347], ["B", 0.9084, 0.1036, 0.718], ["N", 0.9615, 0.3548, 0.4269], ["B", 0.7302, 0.7925, 0.8757], ["B", 0.4369, 0.3032, 0.4786], ["Al", 0.8147, 0.9991, 0.5226], ["O", 0.3515, 0.6085, 0.3801], ["Al", 0.3736, 0.5267, 0.5176], ["N", 0.6483, 0.3468, 0.2635], ["O", 0.1951, 0.8004, 0.9042], ["O", 0.2425, 0.5428, 0.569], ["B", 0.9328, 0.114, 0.9554], ["O", 0.1849, 0.9628, 0.0972], ["O", 0.5465, 0.4537, 0.8202], ["O", 0.3851, 0.2424, 0.5658], ["O", 0.9174, 0.4118, 0.6191], ["N", 0.7416, 0.9129, 0.8523], ["B", 0.6778, 0.2999, 0.1617], ["B", 0.6485, 0.9653, 0.9165], ["Al", 0.0704, 0.6603, 0.403], ["Al", 0.8759, 0.2364, 0.4917], ["O", 0.3403, 0.049, 0.1755], ["O", 0.9563, 0.8067, 0.5799], ["B", 0.1795, 0.2589, 0.9925], ["Al", 0.6225, 0.46, 0.963], ["O", 0.9106, 0.2147, 0.0069], ["O", 0.99, 0.8338, 0.997], ["O", 0.147, 0.6899, 0.6925], ["O", 0.245, 0.625, 0.0573], ["Al", 0.9668, 0.0948, 0.2986], ["B", 0.4503, 0.4438, 0.7519], ["B", 0.2179, 0.3285, 0.1949], ["O", 0.7527, 0.4776, 0.8907], ["N", 0.8837, 0.9784, 0.6756], ["O", 0.5445, 0.6431, 0.3552], ["N", 0.5589, 0.9162, 0.6026], ["B", 0.3008, 0.9423, 0.5585], ["Al", 0.9708, 0.7208, 0.8995], ["Al", 0.2493, 0.719, 0.5754], ["B", 0.4392, 0.64, 0.3141], ["O", 0.5139, 0.0954, 0.0962], ["N", 0.2525, 0.2523, 0.2959], ["O", 0.8761, 0.6253, 0.2114], ["B", 0.6488, 0.3082, 0.3742], ["B", 0.2884, 0.0251, 0.0747], ["O", 0.961, 0.2444, 0.25], ["O", 0.9563, 0.5872, 0.819], ["Al", 0.2209, 0.3915, 0.8266], ["O", 0.7976, 0.8405, 0.1014], ["B", 0.2015, 0.1514, 0.2938], ["N", 0.3808, 0.3925, 0.4218], ["O", 0.9176, 0.3467, 0.8115], ["B", 0.5233, 0.8461, 0.68], ["B", 0.4126, 0.1537, 0.6397], ["O", 0.9995, 0.0376, 0.0118], ["O", 0.3558, 0.3968, 0.7822], ["N", 0.1229, 0.07, 0.2782], ["N", 0.9104, 0.2064, 0.6505], ["O", 0.3151, 0.0511, 0.9667], ["B", 0.3099, 0.3673, 0.3301], ["N", 0.9284, 0.7129, 0.3948], ["B", 0.6233, 0.1057, 0.0763], ["O", 0.5507, 0.2843, 0.4543], ["O", 0.818, 0.8743, 0.4506], ["B", 0.9759, 0.3494, 0.3066], ["Al", 0.5122, 0.6684, 0.0867], ["N", 0.2664, 0.4322, 0.231], ["N", 0.3445, 0.0089, 0.4758], ["N", 0.8626, 0.0362, 0.2], ["B", 0.6922, 0.281, 0.7679], ["B", 0.4068, 0.6926, 0.7288], ["O", 0.7235, 0.581, 0.679], ["N", 0.6972, 0.0764, 0.5635], ["O", 0.3936, 0.6811, 0.6082], ["O", 0.4804, 0.4785, 0.6342], ["O", 0.5389, 0.537, 0.0444], ["O", 0.3443, 0.1127, 0.7212], ["O", 0.0003, 0.4278, 0.2192], ["O", 0.4063, 0.6586, 0.1995], ["N", 0.6969, 0.1724, 0.1509], ["Al", 0.8086, 0.5843, 0.7976], ["O", 0.0463, 0.623, 0.0298], ["B", 0.8324, 0.9801, 0.8029], ["Al", 0.0153, 0.4564, 0.8686], ["Al", 0.8199, 0.3412, 0.9433], ["N", 0.6648, 0.3264, 0.6669], ["B", 0.7827, 0.1066, 0.1786], ["O", 0.149, 0.9903, 0.8227]]}, "run_times": ["r²SCAN and HSE06 on the channel's crystal in our DFT code (8 atoms): 8 s on 16 vCPUs (Intel Xeon).", "melt, quench and vibrations of the glass with PET-MAD, 6 runs (138 atoms): 3,059 to 3,346 s each on 4 vCPUs (AMD EPYC).", "r²SCAN relaxation of the glass in our DFT code, 6 runs (138 atoms): 122 to 780 s each on 16 vCPUs (AMD EPYC, Intel Xeon).", "levels of the glass in our DFT code, once with HSE06 and twice with dielectric-dependent PBE0, 6 runs (138 atoms): 186 to 564 s each on 16 vCPUs (AMD EPYC, Intel Xeon).", "melt and quench of the insulator on the channel with PET-MAD, 10 runs (305 atoms): 953 to 2,760 s each on 16 vCPUs (AMD EPYC, Intel Xeon).", "r²SCAN relaxation of the stack in our DFT code, 10 runs (401 atoms): 177 to 413 s each on 16 vCPUs (AMD EPYC, Intel Xeon)."]}